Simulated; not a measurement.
{"material": "amorphous SiO₂/largely crystalline HfO₂ with an oxide layer of 75% Na and 25% Mo", "family": "dipole layers between amorphous silica and largely crystalline hafnia", "design": {"dopant": "Na", "codopant": "Mo", "share": 25}, "added_cations_1e14_per_cm2": {"Mo": 1.81, "Na": 5.44}, "method": "Learned potentials made this structure. NEP89 quenched the two films, and PET-MAD relaxed them, and then, with every mass set to 25 u, melted the middle of the stack at 5000 K, held it at 3200 K for 4.5 ps, cooled it to 1400 K in 9 ps and then to 100 K, and relaxed it. r²SCAN at 500 eV (PAW, Γ point, dipole correction) then relaxed it for up to 12 steps, towards 0.12 eV/Å. Atoms tagged 0 stayed where the potentials put them, and those tagged 2 moved as one body. The undoped stacks' and crystalline oxides' values were calculated beforehand in the DFT code, with the same PAW files. A threshold shift is the vacuum step of a blank, which is the same stack with a layer of HfO₂, less this stack's.", "check_against_measurements": "This method missed its check: for six elements, differences between mean shifts were 0.32 V off, where 0.25 was allowed and predicting no change gives 0.44. That supports a large change's direction, and not its size. The other quantities are unchecked. No measured shift was compared for Mo. No measured shift was compared for Na.", "limits": "There is no silicon channel, gate metal or fixed charge, and the layer was put at the interface by hand. The potentials have no explicit long-range electrostatics. PET-MAD's energies favour large dipoles more than r²SCAN's do, so it probably exaggerates differences between layers. The slab's free faces can set its gap. The melt's height is fixed by an assumed volume for each oxide, which the added thickness mostly repeats.", "note": "This is one small glass. Its step scatters from glass to glass by 0.6 to 1.2 V, depending on the layer, so only the mean of many is a prediction. A state's shares are as the DFT code divides it among the atoms, and another division would give other shares.", "zero_of_the_shifts": "The blank only adds HfO₂ to HfO₂, which should shift nothing, yet its vacuum step lies 0.26 ± 0.05 V from that of the stack with no layer, for an unknown cause. So the zero of these shifts is unsure by about that much, and those from the blank were mostly more negative than the measured ones.", "threshold_shift_of_all_cells_V": {"mean": -1.388, "standard_error": 0.07, "cells": 127, "mean_from_the_stack_with_no_layer": -1.122}, "r2SCAN": {"vacuum_step_hafnia_less_silica_eV": -0.795, "slab_gap_eV": 2.685, "highest_filled_state_shares": {"Si": 0.0, "O": 0.92, "Hf": 0.06, "Mo": 0.0, "Na": 0.02}, "lowest_empty_state_shares": {"Si": 0.01, "O": 0.41, "Hf": 0.0, "Mo": 0.57, "Na": 0.0}, "threshold_shift_V": -0.167, "largest_force_left_eV_per_angstrom": 0.116, "dopants": {"Mo": {"effective_coordination_number": 3.68, "oxygen_bond_angstrom": 1.772, "share_of_its_oxygens_on_Si": 0.25, "share_of_its_oxygens_on_Hf": 0.25}, "Na": {"effective_coordination_number": 4.17, "oxygen_bond_angstrom": 2.335, "share_of_its_oxygens_on_Si": 0.3, "share_of_its_oxygens_on_Hf": 0.57}}, "Si_O_Si_bridges": 45, "oxygens_on_one_Si": 6, "O_O_bonds": 0}, "structure_from_the_learned_potentials": {"cell_angstrom": [10.5, 10.5, 29.0], "elements": "Si O Si O O Si Si O Si O O O O Si O Si O O O O Si O Si O O Si Si Si O O O O Si O O Si O O O Si O O O Si O Si O O O O O O O Si Si O O O O O O O Si Si Si O Si O O Si O O Hf Hf Hf Hf Hf O O O Hf Hf O Hf Hf O O O O O O Hf O O O O O O Hf Hf O Hf O O O O O O Hf O O O Hf O Hf O Hf Hf O O O O O Hf O Hf O O O O O Hf Hf O Hf Hf O O O O O O O O Mo O O Na O Na Na O Mo O Na O O Na O O Na", "tags": "11110010100100000000010111100001010100101010001010110011000111111111001122212222211122112112121211111212111212122212112122121212122112212111212211111111111111111", "positions_angstrom": [[7.074, 4.787, 9.214], [5.98, 2.336, 11.808], [2.192, 1.5, 14.042], [2.496, 3.118, 13.85], [0.617, 8.298, 5.919], [5.634, 7.336, 8.599], [5.564, 3.873, 11.52], [6.863, 6.361, 9.049], [9.798, 8.599, 11.852], [8.092, 10.269, 7.995], [0.619, 5.64, 6.054], [4.853, 7.722, 9.937], [3.835, 1.949, 5.428], [0.667, 4.243, 6.884], [4.625, 6.351, 7.773], [8.202, 0.136, 6.4], [4.425, 3.103, 7.67], [7.179, 9.641, 5.589], [0.771, 4.534, 8.483], [8.822, 2.155, 8.629], [4.677, 1.736, 8.508], [5.726, 4.189, 9.942], [8.435, 2.931, 7.262], [2.48, 8.772, 9.764], [6.724, 4.776, 12.32], [2.586, 3.938, 12.455], [2.637, 1.487, 10.989], [1.352, 7.004, 6.515], [7.817, 1.752, 6.278], [5.42, 7.312, 5.427], [9.778, 3.491, 6.562], [1.527, 0.665, 10.171], [3.579, 0.453, 6.071], [8.487, 2.814, 12.335], [2.006, 3.444, 6.452], [3.317, 7.58, 10.516], [9.753, 10.49, 5.92], [1.272, 7.04, 8.148], [3.331, 7.663, 12.07], [5.799, 8.831, 5.993], [2.791, 0.892, 12.555], [2.869, 7.014, 5.966], [6.649, 8.26, 13.915], [7.788, 0.97, 9.043], [6.238, 1.427, 8.832], [0.658, 9.84, 6.416], [8.284, 4.504, 10.272], [2.009, 0.063, 5.862], [0.17, 6.045, 10.427], [0.725, 9.852, 8.025], [7.922, 0.765, 10.667], [8.264, 8.095, 11.538], [3.978, 0.544, 7.649], [3.627, 3.347, 6.274], [0.294, 5.947, 12.028], [10.459, 9.149, 10.499], [5.976, 8.555, 7.586], [4.214, 4.76, 5.675], [7.401, 4.099, 7.785], [1.619, 5.21, 12.522], [0.217, 7.464, 12.579], [3.932, 1.68, 9.994], [8.276, 4.373, 11.886], [1.283, 5.877, 9.265], [7.43, 1.618, 11.99], [4.159, 4.307, 12.151], [1.188, 9.7, 9.575], [9.458, 5.189, 12.597], [4.566, 9.791, 5.51], [4.319, 6.324, 6.17], [0.632, 1.18, 14.258], [2.721, 6.099, 9.977], [6.994, 4.444, 22.041], [9.582, 2.69, 23.14], [4.331, 9.693, 23.132], [2.75, 0.952, 17.408], [9.584, 9.69, 23.137], [8.435, 0.944, 23.565], [5.585, 6.191, 21.557], [2.863, 6.192, 21.752], [1.748, 4.443, 22.044], [5.676, 6.204, 19.459], [3.915, 2.304, 18.442], [0.283, 2.534, 19.42], [9.581, 6.189, 23.139], [5.625, 4.446, 23.516], [9.501, 8.461, 18.882], [9.236, 6.121, 17.536], [0.375, 7.945, 23.506], [1.393, 4.244, 19.832], [7.945, 4.178, 15.684], [1.748, 7.944, 22.036], [1.524, 9.843, 17.772], [8.433, 4.443, 23.568], [6.695, 2.69, 17.768], [0.374, 4.439, 23.514], [9.39, 9.652, 13.026], [1.548, 0.966, 19.919], [2.823, 8.198, 18.147], [2.775, 4.183, 18.316], [4.067, 10.05, 18.2], [6.997, 7.938, 22.038], [7.077, 9.787, 17.931], [2.86, 2.695, 21.756], [6.478, 0.985, 19.853], [3.818, 4.427, 16.562], [4.421, 7.792, 19.269], [0.336, 2.685, 21.558], [5.581, 2.848, 19.419], [8.115, 6.189, 21.746], [6.861, 7.914, 19.884], [5.582, 2.701, 21.556], [6.998, 0.943, 22.038], [2.86, 9.694, 21.744], [0.344, 9.728, 19.466], [5.624, 0.945, 23.505], [8.085, 1.164, 17.959], [5.682, 9.579, 19.363], [8.434, 7.936, 23.565], [4.351, 4.624, 19.464], [8.11, 2.695, 21.751], [3.184, 7.947, 23.563], [9.195, 3.143, 18.366], [4.331, 2.695, 23.142], [1.643, 8.139, 19.845], [1.745, 0.943, 22.038], [2.379, 6.164, 17.858], [3.184, 0.942, 23.564], [0.92, 8.909, 15.187], [0.333, 9.694, 21.552], [5.625, 7.944, 23.509], [9.96, 10.01, 15.014], [8.145, 7.864, 17.619], [3.184, 4.446, 23.573], [4.333, 6.194, 23.142], [7.986, 4.565, 17.506], [5.584, 9.689, 21.549], [8.767, 8.55, 15.926], [3.502, 7.799, 16.234], [6.872, 4.474, 19.853], [0.34, 6.188, 21.559], [9.489, 0.807, 19.361], [0.374, 0.938, 23.512], [8.107, 9.69, 21.756], [3.246, 6.025, 15.774], [6.622, 6.251, 17.692], [1.676, 5.796, 15.125], [5.259, 6.797, 12.674], [4.402, 5.897, 14.481], [2.63, 8.705, 13.831], [9.521, 2.786, 14.877], [2.081, 3.002, 11.237], [7.202, 9.258, 12.652], [2.987, 1.034, 15.412], [5.744, 4.066, 15.121], [9.103, 0.883, 16.349], [7.314, 0.608, 13.242], [0.183, 6.319, 19.299], [5.861, 9.466, 11.647], [1.481, 2.582, 17.721], [10.279, 6.871, 15.484]]}, "structure_after_r2SCAN": {"cell_angstrom": [10.5, 10.5, 29.0], "elements": "Si O Si O O Si Si O Si O O O O Si O Si O O O O Si O Si O O Si Si Si O O O O Si O O Si O O O Si O O O Si O Si O O O O O O O Si Si O O O O O O O Si Si Si O Si O O Si O O Hf Hf Hf Hf Hf O O O Hf Hf O Hf Hf O O O O O O Hf O O O O O O Hf Hf O Hf O O O O O O Hf O O O Hf O Hf O Hf Hf O O O O O Hf O Hf O O O O O Hf Hf O Hf Hf O O O O O O O O Mo O O Na O Na Na O Mo O Na O O Na O O Na", "tags": "11110010100100000000010111100001010100101010001010110011000111111111001122212222211122112112121211111212111212122212112122121212122112212111212211111111111111111", "positions_angstrom": [[7.111, 4.795, 9.205], [6.006, 2.367, 11.832], [2.457, 1.658, 13.956], [2.721, 3.27, 13.775], [0.617, 8.298, 5.919], [5.634, 7.336, 8.599], [5.616, 3.902, 11.496], [6.863, 6.361, 9.049], [9.844, 8.639, 11.815], [8.092, 10.269, 7.995], [0.619, 5.64, 6.054], [4.871, 7.724, 9.943], [3.835, 1.949, 5.428], [0.667, 4.243, 6.884], [4.625, 6.351, 7.773], [8.202, 0.136, 6.4], [4.425, 3.103, 7.67], [7.179, 9.641, 5.589], [0.771, 4.534, 8.483], [8.822, 2.155, 8.629], [4.677, 1.736, 8.508], [5.791, 4.16, 9.914], [8.435, 2.931, 7.262], [2.526, 8.788, 9.686], [6.795, 4.795, 12.273], [2.661, 4.035, 12.36], [2.686, 1.534, 10.969], [1.352, 7.004, 6.515], [7.817, 1.752, 6.278], [5.42, 7.312, 5.427], [9.778, 3.491, 6.562], [1.572, 0.664, 10.198], [3.579, 0.453, 6.071], [8.548, 2.828, 12.254], [2.006, 3.444, 6.452], [3.311, 7.604, 10.494], [9.753, 10.49, 5.92], [1.272, 7.04, 8.148], [3.334, 7.725, 12.041], [5.799, 8.831, 5.993], [3.022, 0.988, 12.498], [2.869, 7.014, 5.966], [6.804, 8.361, 14.038], [7.788, 0.97, 9.043], [6.238, 1.427, 8.832], [0.658, 9.84, 6.416], [8.354, 4.544, 10.223], [2.009, 0.063, 5.862], [0.173, 6.105, 10.4], [0.725, 9.852, 8.025], [7.91, 0.761, 10.666], [8.298, 8.134, 11.592], [3.978, 0.544, 7.649], [3.627, 3.347, 6.274], [0.313, 5.997, 11.997], [10.501, 9.114, 10.438], [5.976, 8.555, 7.586], [4.214, 4.76, 5.675], [7.401, 4.099, 7.785], [1.633, 5.249, 12.46], [0.214, 7.494, 12.581], [3.959, 1.721, 9.973], [8.34, 4.389, 11.833], [1.287, 5.882, 9.258], [7.46, 1.646, 11.983], [4.203, 4.429, 11.998], [1.226, 9.714, 9.56], [9.509, 5.198, 12.554], [4.566, 9.791, 5.51], [4.319, 6.324, 6.17], [0.884, 1.399, 14.044], [2.728, 6.113, 9.962], [7.6, 4.794, 21.722], [10.188, 3.041, 22.821], [4.937, 10.043, 22.813], [3.206, 1.275, 17.301], [10.19, 10.04, 22.818], [9.041, 1.294, 23.246], [6.191, 6.542, 21.238], [3.47, 6.543, 21.433], [2.354, 4.794, 21.724], [6.215, 6.537, 19.157], [4.447, 2.666, 18.182], [0.831, 2.893, 19.113], [10.187, 6.54, 22.82], [6.231, 4.797, 23.197], [10.05, 8.78, 18.607], [9.775, 6.437, 17.305], [0.981, 8.296, 23.187], [1.968, 4.593, 19.539], [8.483, 4.526, 15.415], [2.354, 8.294, 21.717], [2.032, 10.108, 17.472], [9.04, 4.794, 23.248], [7.22, 3.031, 17.466], [0.98, 4.789, 23.194], [9.523, 9.807, 12.887], [2.167, 1.314, 19.521], [3.379, 8.524, 17.838], [3.328, 4.534, 18.009], [4.591, 10.397, 17.96], [7.603, 8.289, 21.718], [7.607, 10.112, 17.66], [3.467, 3.046, 21.437], [7.062, 1.338, 19.544], [4.399, 4.787, 16.28], [4.997, 8.129, 18.94], [0.942, 3.036, 21.238], [6.127, 3.202, 19.117], [8.721, 6.54, 21.427], [7.436, 8.24, 19.557], [6.188, 3.052, 21.237], [7.604, 1.294, 21.719], [3.467, 10.044, 21.425], [0.884, 10.038, 19.159], [6.23, 1.295, 23.186], [8.602, 1.5, 17.739], [6.229, 9.917, 19.065], [9.041, 8.287, 23.246], [4.905, 4.972, 19.171], [8.716, 3.045, 21.432], [3.79, 8.297, 23.244], [9.724, 3.46, 18.089], [4.938, 3.045, 22.823], [2.229, 8.479, 19.554], [2.351, 1.293, 21.719], [2.931, 6.511, 17.557], [3.79, 1.292, 23.244], [1.302, 9.176, 14.912], [0.939, 10.045, 21.233], [6.231, 8.294, 23.19], [10.304, 10.229, 14.789], [8.637, 8.15, 17.405], [3.79, 4.797, 23.254], [4.939, 6.544, 22.823], [8.52, 4.892, 17.238], [6.19, 10.039, 21.23], [9.138, 8.778, 15.664], [4.066, 8.147, 15.922], [7.445, 4.818, 19.537], [0.946, 6.539, 21.24], [10.076, 1.145, 19.076], [0.981, 1.289, 23.192], [8.713, 10.041, 21.436], [3.81, 6.368, 15.466], [7.147, 6.557, 17.389], [2.232, 6.148, 14.845], [5.486, 7.034, 12.253], [4.932, 6.182, 14.16], [3.164, 9.096, 13.753], [9.915, 3.029, 14.635], [2.102, 3.04, 11.205], [7.303, 9.33, 12.748], [3.288, 1.209, 15.28], [6.302, 4.45, 14.89], [9.549, 1.149, 16.12], [7.395, 0.683, 13.272], [0.782, 6.662, 18.99], [5.905, 9.451, 11.788], [1.999, 2.979, 17.42], [10.764, 7.128, 15.228]]}, "run_times": ["melt and quench of 2 cells with the learned potential PET-MAD, 64 runs (161 atoms): 1,928 to 7,036 s each on 4 vCPUs (AMD EPYC, Intel Xeon).", "r²SCAN relaxation, 127 runs (161 atoms): 103 to 718 s each on 16 vCPUs (AMD EPYC, Intel Xeon).", "HSE06 single point, 4 runs (161 atoms): 745 to 790 s each on 16 vCPUs (AMD EPYC, Intel Xeon)."]}